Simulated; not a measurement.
{"formula": "CaCuSi2", "space_group": "P2_1/m", "property": "Bader charges", "method": {"name": "r²SCAN, with Bader's analysis of the density", "program": "our DFT code", "known_error": "In our tests on over 100 crystals, our DFT code's and VASP's mean charges of an element differed by 0.01 e in the median, and by about 0.3 e at most, in perchlorates, where our DFT code's match a calculation with all the electrons."}, "notes": ["Sites are numbered by element in the order of the structure's list, and are given only where an element's atoms differ by 0.05 e or more.", "A Bader charge is not an oxidation state: in a salt it's usually smaller, and in an alloy it also counts how the atoms share the space.", "Our own script averages the atoms' charges, and gives any maximum of the density on a bond between two like atoms of a non-metal or metalloid to those atoms.", "Electrons between the atoms, as in an electride, count as an atom's unless the density has a maximum there."], "values": {"mean_charges_e": {"Ca": 1.38, "Cu": -0.42, "Si": -0.48}, "charges_of_unlike_sites_e": {"Si1": -0.71, "Si2": -0.25}, "mean_basin_volumes_Å3": {"Ca": 13.2, "Cu": 15.8, "Si": 20.8}}, "structure": {"cell": {"a": 4.199, "b": 3.847, "c": 8.911, "beta": 101.64}, "sites": [["Ca", "2e", 0.0908, 0.25, 0.208], ["Cu", "2e", 0.3684, 0.25, 0.6543], ["Si", "2e", 0.462, 0.25, 0.9234], ["Si", "2e", 0.8023, 0.25, 0.509]], "relaxed_in": "r²SCAN", "starting_structure": "a calculated one from the Alexandria database"}, "ground_state": {"method": "r²SCAN", "program": "our DFT code", "energy_above_hull_meV_per_atom": 34, "magnetic_order": "none"}, "run_times": {"this_property": ["Our DFT code, r²SCAN single point with Bader charges (8 atoms, 660 k-points): 10 s on 16 vCPUs (AMD EPYC)."]}}